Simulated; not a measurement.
{"series": "on Si(100)-(2×1), with one H on each dimer atom: BL₃ binds at Si–H and loses L as HL", "what_changes": "the ligand L", "about": "These values are gathered from the members' own records, and the series may have further members that aren't given here. A pair of members is compared in the methods that have both. The methods disagree on it if two put it in opposite orders, each by more than any stated margin, and it's otherwise too close to tell if one is within that margin. Signs are counted likewise. A percentage is null where the mean size is within the margin. Agreement between methods doesn't show that they're right.", "quantities": [{"quantity": "the barrier from the lowest earlier minimum on the surface to the saddle, in eV", "methods_and_checks": ["Plane-wave PAW DFT on slabs in VASP 6.6.1, with no zero-point terms. A learned potential proposed the structures, r²SCAN+rVV10 converged them, and any other method is a single point on those. This sort of step hasn't been checked against measurements. Where 17 of our saddles' energies from the gas were set against experiments, mostly for small molecules on silicon and metals, r²SCAN+rVV10 was off by 0.38 eV on average (70% of their mean size), and too low in 16. On the same structures the error was 0.30 eV (55%) in rev-vdW-DF2, 0.28 eV (51%) in RPBE. These checks, and any counts of repeated searches, are from calculations in our DFT code, another code. On our DFT code's structures for 81 cases, VASP's barriers and energies differed from that code's by a mean 0.016 eV in r²SCAN+rVV10 (1.4% of their mean size), by 0.009 eV or less in HSE06-D3(BJ) and RPBE (under 1%), and by 0.031 eV in rev-vdW-DF2 (3%). In the 38 quickest of 64 cases that were repeated whole, r²SCAN+rVV10's values differed by a median 0.013 eV (1%). But three of those searches ended with another path or site, and had values up to fourfold, or 1.5 eV, apart. RPBE has no dispersion term, so can put a state that dispersion binds, as it does a large adsorbed molecule, far too high. The methods' agreement is therefore also counted without it. A value “on a cluster” is a hybrid's on the slab, corrected to the named method on a cluster that is cut from it, and so isn't independent of that hybrid's."], "members": [{"member": "Br", "r²SCAN+rVV10": 1.14, "CCSD(T) on a cluster": 1.4, "HSE06-D3(BJ)": 1.13, "rev-vdW-DF2": 1.03, "RPBE": 1.5, "ωB97M-V on a cluster": 1.45}, {"member": "Et", "r²SCAN+rVV10": 0.91, "CCSD(T) on a cluster": 1.07, "HSE06-D3(BJ)": 0.87, "rev-vdW-DF2": 0.85, "RPBE": 1.32, "ωB97M-V on a cluster": 1.12}, {"member": "H (monomer)", "note": "The path rises with no saddle."}, {"member": "Me", "r²SCAN+rVV10": 0.98, "CCSD(T) on a cluster": 1.15, "HSE06-D3(BJ)": 0.92, "rev-vdW-DF2": 0.91, "RPBE": 1.27, "ωB97M-V on a cluster": 1.19}, {"member": "NMe₂", "note": "Its own record lists a doubt.", "r²SCAN+rVV10": 1.28, "HSE06-D3(BJ)": 1.19, "rev-vdW-DF2": 1.23, "RPBE": 1.7, "ωB97M-V on a cluster": 1.36}, {"member": "OEt", "r²SCAN+rVV10": 1.93, "HSE06-D3(BJ)": 1.85, "rev-vdW-DF2": 1.85, "RPBE": 2.13, "ωB97M-V on a cluster": 2.05}, {"member": "OMe", "r²SCAN+rVV10": 1.97, "CCSD(T) on a cluster": 2.15, "HSE06-D3(BJ)": 1.91, "rev-vdW-DF2": 1.88, "RPBE": 2.15, "ωB97M-V on a cluster": 2.11}, {"member": "OiPr", "r²SCAN+rVV10": 2.07, "HSE06-D3(BJ)": 2.01, "rev-vdW-DF2": 1.98, "RPBE": 2.25, "ωB97M-V on a cluster": 2.19}], "agreement": {"margin": 0.03, "all methods but CCSD(T) on a cluster and RPBE and ωB97M-V on a cluster": {"on_each_member's_sign": {"agree": 7, "disagree": 0}, "on_each_pair's_order": {"agree": 20, "disagree": 0, "too_close_to_tell": 1}}, "all methods": {"on_each_member's_sign": {"agree": 7, "disagree": 0}, "on_each_pair's_order": {"agree": 18, "disagree": 2, "too_close_to_tell": 1}}, "HSE06-D3(BJ) against r²SCAN+rVV10": {"on_each_member's_sign": {"agree": 7, "disagree": 0}, "on_each_pair's_order": {"agree": 21, "disagree": 0}, "mean_difference": -0.0571, "mean_absolute_difference_as_percent_of_the_mean_size": 3.9, "mean_absolute_difference_in_changes_between_members_as_percent_of_their_mean_size": 5.1}, "rev-vdW-DF2 against r²SCAN+rVV10": {"on_each_member's_sign": {"agree": 7, "disagree": 0}, "on_each_pair's_order": {"agree": 20, "disagree": 0, "too_close_to_tell": 1}, "mean_difference": -0.0786, "mean_absolute_difference_as_percent_of_the_mean_size": 5.4, "mean_absolute_difference_in_changes_between_members_as_percent_of_their_mean_size": 4.2}, "RPBE against r²SCAN+rVV10": {"on_each_member's_sign": {"agree": 7, "disagree": 0}, "on_each_pair's_order": {"agree": 19, "disagree": 1, "too_close_to_tell": 1}, "mean_difference": 0.291, "mean_absolute_difference_as_percent_of_the_mean_size": 19.8, "mean_absolute_difference_in_changes_between_members_as_percent_of_their_mean_size": 21.4}, "ωB97M-V on a cluster against r²SCAN+rVV10": {"on_each_member's_sign": {"agree": 7, "disagree": 0}, "on_each_pair's_order": {"agree": 20, "disagree": 1}, "mean_difference": 0.17, "mean_absolute_difference_as_percent_of_the_mean_size": 11.6, "mean_absolute_difference_in_changes_between_members_as_percent_of_their_mean_size": 15.4}, "CCSD(T) on a cluster against r²SCAN+rVV10": {"on_each_member's_sign": {"agree": 4, "disagree": 0}, "on_each_pair's_order": {"agree": 6, "disagree": 0}, "mean_difference": 0.192, "mean_absolute_difference_as_percent_of_the_mean_size": 15.4, "mean_absolute_difference_in_changes_between_members_as_percent_of_their_mean_size": 9.3}}}, {"quantity": "the largest rise on the whole way from the reactants to the products, any desorption included, in eV", "methods_and_checks": ["Plane-wave PAW DFT on slabs in VASP 6.6.1, with no zero-point terms. A learned potential proposed the structures, r²SCAN+rVV10 converged them, and any other method is a single point on those. This sort of step hasn't been checked against measurements. Where 17 of our saddles' energies from the gas were set against experiments, mostly for small molecules on silicon and metals, r²SCAN+rVV10 was off by 0.38 eV on average (70% of their mean size), and too low in 16. On the same structures the error was 0.30 eV (55%) in rev-vdW-DF2, 0.28 eV (51%) in RPBE. These checks, and any counts of repeated searches, are from calculations in our DFT code, another code. On our DFT code's structures for 81 cases, VASP's barriers and energies differed from that code's by a mean 0.016 eV in r²SCAN+rVV10 (1.4% of their mean size), by 0.009 eV or less in HSE06-D3(BJ) and RPBE (under 1%), and by 0.031 eV in rev-vdW-DF2 (3%). In the 38 quickest of 64 cases that were repeated whole, r²SCAN+rVV10's values differed by a median 0.013 eV (1%). But three of those searches ended with another path or site, and had values up to fourfold, or 1.5 eV, apart. RPBE has no dispersion term, so can put a state that dispersion binds, as it does a large adsorbed molecule, far too high. The methods' agreement is therefore also counted without it. A value “on a cluster” is a hybrid's on the slab, corrected to the named method on a cluster that is cut from it, and so isn't independent of that hybrid's."], "members": [{"member": "Br", "r²SCAN+rVV10": 1.14, "CCSD(T) on a cluster": 1.4, "HSE06-D3(BJ)": 1.13, "rev-vdW-DF2": 1.03, "RPBE": 1.72, "ωB97M-V on a cluster": 1.45}, {"member": "Et", "r²SCAN+rVV10": 0.91, "CCSD(T) on a cluster": 1.07, "HSE06-D3(BJ)": 0.87, "rev-vdW-DF2": 0.85, "RPBE": 1.73, "ωB97M-V on a cluster": 1.12}, {"member": "H (monomer)", "note": "No saddle was found. Its own record lists a doubt. Its path starts with one bond already parted, for which no saddle was located.", "r²SCAN+rVV10": 0.79, "CCSD(T) on a cluster": 0.74, "HSE06-D3(BJ)": 0.87, "rev-vdW-DF2": 0.7, "RPBE": 0.61, "ωB97M-V on a cluster": 0.79}, {"member": "Me", "r²SCAN+rVV10": 0.98, "CCSD(T) on a cluster": 1.15, "HSE06-D3(BJ)": 0.92, "rev-vdW-DF2": 0.91, "RPBE": 1.48, "ωB97M-V on a cluster": 1.19}, {"member": "NMe₂", "note": "Its own record lists a doubt.", "r²SCAN+rVV10": 1.28, "HSE06-D3(BJ)": 1.19, "rev-vdW-DF2": 1.23, "RPBE": 2.24, "ωB97M-V on a cluster": 1.36}, {"member": "OEt", "r²SCAN+rVV10": 1.93, "HSE06-D3(BJ)": 1.85, "rev-vdW-DF2": 1.85, "RPBE": 2.51, "ωB97M-V on a cluster": 2.05}, {"member": "OMe", "r²SCAN+rVV10": 1.97, "CCSD(T) on a cluster": 2.15, "HSE06-D3(BJ)": 1.91, "rev-vdW-DF2": 1.88, "RPBE": 2.43, "ωB97M-V on a cluster": 2.11}, {"member": "OiPr", "r²SCAN+rVV10": 2.07, "HSE06-D3(BJ)": 2.01, "rev-vdW-DF2": 1.98, "RPBE": 2.68, "ωB97M-V on a cluster": 2.19}], "agreement": {"margin": 0.03, "all methods but CCSD(T) on a cluster and RPBE and ωB97M-V on a cluster": {"on_each_member's_sign": {"agree": 8, "disagree": 0}, "on_each_pair's_order": {"agree": 26, "disagree": 0, "too_close_to_tell": 2}}, "all methods": {"on_each_member's_sign": {"agree": 8, "disagree": 0}, "on_each_pair's_order": {"agree": 23, "disagree": 3, "too_close_to_tell": 2}}, "HSE06-D3(BJ) against r²SCAN+rVV10": {"on_each_member's_sign": {"agree": 8, "disagree": 0}, "on_each_pair's_order": {"agree": 27, "disagree": 0, "too_close_to_tell": 1}, "mean_difference": -0.04, "mean_absolute_difference_as_percent_of_the_mean_size": 4.3, "mean_absolute_difference_in_changes_between_members_as_percent_of_their_mean_size": 9.3}, "rev-vdW-DF2 against r²SCAN+rVV10": {"on_each_member's_sign": {"agree": 8, "disagree": 0}, "on_each_pair's_order": {"agree": 27, "disagree": 0, "too_close_to_tell": 1}, "mean_difference": -0.08, "mean_absolute_difference_as_percent_of_the_mean_size": 5.8, "mean_absolute_difference_in_changes_between_members_as_percent_of_their_mean_size": 3.7}, "RPBE against r²SCAN+rVV10": {"on_each_member's_sign": {"agree": 8, "disagree": 0}, "on_each_pair's_order": {"agree": 25, "disagree": 2, "too_close_to_tell": 1}, "mean_difference": 0.541, "mean_absolute_difference_as_percent_of_the_mean_size": 42.4, "mean_absolute_difference_in_changes_between_members_as_percent_of_their_mean_size": 58.6}, "ωB97M-V on a cluster against r²SCAN+rVV10": {"on_each_member's_sign": {"agree": 8, "disagree": 0}, "on_each_pair's_order": {"agree": 27, "disagree": 1}, "mean_difference": 0.149, "mean_absolute_difference_as_percent_of_the_mean_size": 10.7, "mean_absolute_difference_in_changes_between_members_as_percent_of_their_mean_size": 18.0}, "CCSD(T) on a cluster against r²SCAN+rVV10": {"on_each_member's_sign": {"agree": 5, "disagree": 0}, "on_each_pair's_order": {"agree": 10, "disagree": 0}, "mean_difference": 0.144, "mean_absolute_difference_as_percent_of_the_mean_size": 14.2, "mean_absolute_difference_in_changes_between_members_as_percent_of_their_mean_size": 24.7}}}, {"quantity": "the saddle's energy from the gas, in eV", "methods_and_checks": ["Plane-wave PAW DFT on slabs in VASP 6.6.1, with no zero-point terms. A learned potential proposed the structures, r²SCAN+rVV10 converged them, and any other method is a single point on those. This sort of step hasn't been checked against measurements. Where 17 of our saddles' energies from the gas were set against experiments, mostly for small molecules on silicon and metals, r²SCAN+rVV10 was off by 0.38 eV on average (70% of their mean size), and too low in 16. On the same structures the error was 0.30 eV (55%) in rev-vdW-DF2, 0.28 eV (51%) in RPBE. These checks, and any counts of repeated searches, are from calculations in our DFT code, another code. On our DFT code's structures for 81 cases, VASP's barriers and energies differed from that code's by a mean 0.016 eV in r²SCAN+rVV10 (1.4% of their mean size), by 0.009 eV or less in HSE06-D3(BJ) and RPBE (under 1%), and by 0.031 eV in rev-vdW-DF2 (3%). In the 38 quickest of 64 cases that were repeated whole, r²SCAN+rVV10's values differed by a median 0.013 eV (1%). But three of those searches ended with another path or site, and had values up to fourfold, or 1.5 eV, apart. RPBE has no dispersion term, so can put a state that dispersion binds, as it does a large adsorbed molecule, far too high. The methods' agreement is therefore also counted without it. A value “on a cluster” is a hybrid's on the slab, corrected to the named method on a cluster that is cut from it, and so isn't independent of that hybrid's."], "members": [{"member": "Br", "r²SCAN+rVV10": 0.81, "CCSD(T) on a cluster": 0.95, "HSE06-D3(BJ)": 0.64, "rev-vdW-DF2": 0.67, "RPBE": 1.72, "ωB97M-V on a cluster": 1.0}, {"member": "Et", "r²SCAN+rVV10": 0.45, "CCSD(T) on a cluster": 0.52, "HSE06-D3(BJ)": 0.3, "rev-vdW-DF2": 0.34, "RPBE": 1.73, "ωB97M-V on a cluster": 0.57}, {"member": "H (monomer)", "note": "The path rises with no saddle."}, {"member": "Me", "r²SCAN+rVV10": 0.7, "CCSD(T) on a cluster": 0.8, "HSE06-D3(BJ)": 0.56, "rev-vdW-DF2": 0.6, "RPBE": 1.48, "ωB97M-V on a cluster": 0.85}, {"member": "NMe₂", "note": "Its own record lists a doubt.", "r²SCAN+rVV10": 0.75, "HSE06-D3(BJ)": 0.58, "rev-vdW-DF2": 0.68, "RPBE": 2.1, "ωB97M-V on a cluster": 0.77}, {"member": "OEt", "r²SCAN+rVV10": 1.41, "HSE06-D3(BJ)": 1.23, "rev-vdW-DF2": 1.29, "RPBE": 2.51, "ωB97M-V on a cluster": 1.45}, {"member": "OMe", "r²SCAN+rVV10": 1.59, "CCSD(T) on a cluster": 1.72, "HSE06-D3(BJ)": 1.47, "rev-vdW-DF2": 1.48, "RPBE": 2.43, "ωB97M-V on a cluster": 1.69}, {"member": "OiPr", "r²SCAN+rVV10": 1.49, "HSE06-D3(BJ)": 1.31, "rev-vdW-DF2": 1.37, "RPBE": 2.68, "ωB97M-V on a cluster": 1.52}], "agreement": {"margin": 0.03, "all methods but CCSD(T) on a cluster and RPBE and ωB97M-V on a cluster": {"on_each_member's_sign": {"agree": 7, "disagree": 0}, "on_each_pair's_order": {"agree": 19, "disagree": 0, "too_close_to_tell": 2}}, "all methods": {"on_each_member's_sign": {"agree": 7, "disagree": 0}, "on_each_pair's_order": {"agree": 15, "disagree": 5, "too_close_to_tell": 1}}, "HSE06-D3(BJ) against r²SCAN+rVV10": {"on_each_member's_sign": {"agree": 7, "disagree": 0}, "on_each_pair's_order": {"agree": 20, "disagree": 0, "too_close_to_tell": 1}, "mean_difference": -0.159, "mean_absolute_difference_as_percent_of_the_mean_size": 15.4, "mean_absolute_difference_in_changes_between_members_as_percent_of_their_mean_size": 4.9}, "rev-vdW-DF2 against r²SCAN+rVV10": {"on_each_member's_sign": {"agree": 7, "disagree": 0}, "on_each_pair's_order": {"agree": 20, "disagree": 0, "too_close_to_tell": 1}, "mean_difference": -0.11, "mean_absolute_difference_as_percent_of_the_mean_size": 10.7, "mean_absolute_difference_in_changes_between_members_as_percent_of_their_mean_size": 4.6}, "RPBE against r²SCAN+rVV10": {"on_each_member's_sign": {"agree": 7, "disagree": 0}, "on_each_pair's_order": {"agree": 16, "disagree": 4, "too_close_to_tell": 1}, "mean_difference": 1.06, "mean_absolute_difference_as_percent_of_the_mean_size": 103.5, "mean_absolute_difference_in_changes_between_members_as_percent_of_their_mean_size": 50.7}, "ωB97M-V on a cluster against r²SCAN+rVV10": {"on_each_member's_sign": {"agree": 7, "disagree": 0}, "on_each_pair's_order": {"agree": 20, "disagree": 1}, "mean_difference": 0.0929, "mean_absolute_difference_as_percent_of_the_mean_size": 9.0, "mean_absolute_difference_in_changes_between_members_as_percent_of_their_mean_size": 14.7}, "CCSD(T) on a cluster against r²SCAN+rVV10": {"on_each_member's_sign": {"agree": 4, "disagree": 0}, "on_each_pair's_order": {"agree": 6, "disagree": 0}, "mean_difference": 0.11, "mean_absolute_difference_as_percent_of_the_mean_size": 12.4, "mean_absolute_difference_in_changes_between_members_as_percent_of_their_mean_size": 6.8}}}, {"quantity": "the adsorption energy, in eV", "methods_and_checks": ["Plane-wave PAW DFT on slabs in VASP 6.6.1, with no zero-point terms. A learned potential proposed the structures, r²SCAN+rVV10 converged them, and any other method is a single point on those. This sort of step hasn't been checked against measurements. Where 17 of our saddles' energies from the gas were set against experiments, mostly for small molecules on silicon and metals, r²SCAN+rVV10 was off by 0.38 eV on average (70% of their mean size), and too low in 16. On the same structures the error was 0.30 eV (55%) in rev-vdW-DF2, 0.28 eV (51%) in RPBE. These checks, and any counts of repeated searches, are from calculations in our DFT code, another code. On our DFT code's structures for 81 cases, VASP's barriers and energies differed from that code's by a mean 0.016 eV in r²SCAN+rVV10 (1.4% of their mean size), by 0.009 eV or less in HSE06-D3(BJ) and RPBE (under 1%), and by 0.031 eV in rev-vdW-DF2 (3%). In the 38 quickest of 64 cases that were repeated whole, r²SCAN+rVV10's values differed by a median 0.013 eV (1%). But three of those searches ended with another path or site, and had values up to fourfold, or 1.5 eV, apart. RPBE has no dispersion term, so can put a state that dispersion binds, as it does a large adsorbed molecule, far too high. The methods' agreement is therefore also counted without it. A value “on a cluster” is a hybrid's on the slab, corrected to the named method on a cluster that is cut from it, and so isn't independent of that hybrid's."], "members": [{"member": "Br", "r²SCAN+rVV10": -0.32, "CCSD(T) on a cluster": -0.45, "HSE06-D3(BJ)": -0.49, "rev-vdW-DF2": -0.36, "RPBE": 0.22, "ωB97M-V on a cluster": -0.45}, {"member": "Et", "r²SCAN+rVV10": -0.47, "CCSD(T) on a cluster": -0.55, "HSE06-D3(BJ)": -0.57, "rev-vdW-DF2": -0.51, "RPBE": 0.41, "ωB97M-V on a cluster": -0.55}, {"member": "H (monomer)", "note": "Its own record lists a doubt. Its path starts with one bond already parted, for which no saddle was located.", "r²SCAN+rVV10": -0.83, "CCSD(T) on a cluster": -0.63, "HSE06-D3(BJ)": -0.92, "rev-vdW-DF2": -0.81, "RPBE": -0.46, "ωB97M-V on a cluster": -0.7}, {"member": "Me", "r²SCAN+rVV10": -0.29, "CCSD(T) on a cluster": -0.34, "HSE06-D3(BJ)": -0.36, "rev-vdW-DF2": -0.31, "RPBE": 0.21, "ωB97M-V on a cluster": -0.34}, {"member": "NMe₂", "note": "Its own record lists a doubt.", "r²SCAN+rVV10": -0.53, "HSE06-D3(BJ)": -0.61, "rev-vdW-DF2": -0.55, "RPBE": 0.4, "ωB97M-V on a cluster": -0.59}, {"member": "OEt", "r²SCAN+rVV10": -0.53, "HSE06-D3(BJ)": -0.62, "rev-vdW-DF2": -0.56, "RPBE": 0.37, "ωB97M-V on a cluster": -0.6}, {"member": "OMe", "r²SCAN+rVV10": -0.38, "CCSD(T) on a cluster": -0.43, "HSE06-D3(BJ)": -0.44, "rev-vdW-DF2": -0.4, "RPBE": 0.28, "ωB97M-V on a cluster": -0.43}, {"member": "OiPr", "r²SCAN+rVV10": -0.58, "HSE06-D3(BJ)": -0.69, "rev-vdW-DF2": -0.61, "RPBE": 0.43, "ωB97M-V on a cluster": -0.68}], "agreement": {"margin": 0.03, "all methods but CCSD(T) on a cluster and RPBE and ωB97M-V on a cluster": {"on_each_member's_sign": {"agree": 8, "disagree": 0}, "on_each_pair's_order": {"agree": 25, "disagree": 1, "too_close_to_tell": 2}}, "all methods": {"on_each_member's_sign": {"agree": 1, "disagree": 7}, "on_each_pair's_order": {"agree": 7, "disagree": 15, "too_close_to_tell": 6}}, "HSE06-D3(BJ) against r²SCAN+rVV10": {"on_each_member's_sign": {"agree": 8, "disagree": 0}, "on_each_pair's_order": {"agree": 25, "disagree": 1, "too_close_to_tell": 2}, "mean_difference": -0.0963, "mean_absolute_difference_as_percent_of_the_mean_size": 19.6, "mean_absolute_difference_in_changes_between_members_as_percent_of_their_mean_size": 18.4}, "rev-vdW-DF2 against r²SCAN+rVV10": {"on_each_member's_sign": {"agree": 8, "disagree": 0}, "on_each_pair's_order": {"agree": 26, "disagree": 0, "too_close_to_tell": 2}, "mean_difference": -0.0225, "mean_absolute_difference_as_percent_of_the_mean_size": 5.6, "mean_absolute_difference_in_changes_between_members_as_percent_of_their_mean_size": 10.0}, "RPBE against r²SCAN+rVV10": {"on_each_member's_sign": {"agree": 1, "disagree": 7}, "on_each_pair's_order": {"agree": 8, "disagree": 15, "too_close_to_tell": 5}, "mean_difference": 0.724, "mean_absolute_difference_as_percent_of_the_mean_size": 147.3, "mean_absolute_difference_in_changes_between_members_as_percent_of_their_mean_size": 141.9}, "ωB97M-V on a cluster against r²SCAN+rVV10": {"on_each_member's_sign": {"agree": 8, "disagree": 0}, "on_each_pair's_order": {"agree": 24, "disagree": 0, "too_close_to_tell": 4}, "mean_difference": -0.0513, "mean_absolute_difference_as_percent_of_the_mean_size": 17.0, "mean_absolute_difference_in_changes_between_members_as_percent_of_their_mean_size": 38.8}, "CCSD(T) on a cluster against r²SCAN+rVV10": {"on_each_member's_sign": {"agree": 5, "disagree": 0}, "on_each_pair's_order": {"agree": 8, "disagree": 0, "too_close_to_tell": 2}, "mean_difference": -0.022, "mean_absolute_difference_as_percent_of_the_mean_size": 22.3, "mean_absolute_difference_in_changes_between_members_as_percent_of_their_mean_size": 56.1}}}, {"quantity": "the reaction energy, in eV", "methods_and_checks": ["Plane-wave PAW DFT on slabs in VASP 6.6.1, with no zero-point terms. A learned potential proposed the structures, r²SCAN+rVV10 converged them, and any other method is a single point on those. This sort of step hasn't been checked against measurements. Where 17 of our saddles' energies from the gas were set against experiments, mostly for small molecules on silicon and metals, r²SCAN+rVV10 was off by 0.38 eV on average (70% of their mean size), and too low in 16. On the same structures the error was 0.30 eV (55%) in rev-vdW-DF2, 0.28 eV (51%) in RPBE. These checks, and any counts of repeated searches, are from calculations in our DFT code, another code. On our DFT code's structures for 81 cases, VASP's barriers and energies differed from that code's by a mean 0.016 eV in r²SCAN+rVV10 (1.4% of their mean size), by 0.009 eV or less in HSE06-D3(BJ) and RPBE (under 1%), and by 0.031 eV in rev-vdW-DF2 (3%). In the 38 quickest of 64 cases that were repeated whole, r²SCAN+rVV10's values differed by a median 0.013 eV (1%). But three of those searches ended with another path or site, and had values up to fourfold, or 1.5 eV, apart. RPBE has no dispersion term, so can put a state that dispersion binds, as it does a large adsorbed molecule, far too high. The methods' agreement is therefore also counted without it. A value “on a cluster” is a hybrid's on the slab, corrected to the named method on a cluster that is cut from it, and so isn't independent of that hybrid's."], "members": [{"member": "Br", "r²SCAN+rVV10": 0.37, "CCSD(T) on a cluster": 0.24, "HSE06-D3(BJ)": 0.2, "rev-vdW-DF2": 0.3, "RPBE": 0.74, "ωB97M-V on a cluster": 0.29}, {"member": "Et", "note": "In RPBE another of its products lies lower.", "r²SCAN+rVV10": -0.35, "HSE06-D3(BJ)": -0.47, "rev-vdW-DF2": -0.39, "RPBE": 0.12}, {"member": "H (monomer)", "note": "Its own record lists a doubt.", "r²SCAN+rVV10": -0.11, "HSE06-D3(BJ)": -0.15, "rev-vdW-DF2": -0.22, "RPBE": 0.05}, {"member": "Me", "r²SCAN+rVV10": -0.2, "CCSD(T) on a cluster": -0.23, "HSE06-D3(BJ)": -0.29, "rev-vdW-DF2": -0.25, "RPBE": 0.07, "ωB97M-V on a cluster": -0.18}, {"member": "NMe₂", "note": "Its own record lists a doubt.", "r²SCAN+rVV10": 0.54, "HSE06-D3(BJ)": 0.38, "rev-vdW-DF2": 0.49, "RPBE": 1.03, "ωB97M-V on a cluster": 0.54}, {"member": "OEt", "r²SCAN+rVV10": 1.0, "HSE06-D3(BJ)": 0.82, "rev-vdW-DF2": 0.88, "RPBE": 1.27}, {"member": "OMe", "r²SCAN+rVV10": 1.12, "CCSD(T) on a cluster": 1.11, "HSE06-D3(BJ)": 0.97, "rev-vdW-DF2": 1.01, "RPBE": 1.32, "ωB97M-V on a cluster": 1.12}, {"member": "OiPr", "r²SCAN+rVV10": 1.0, "HSE06-D3(BJ)": 0.81, "rev-vdW-DF2": 0.88, "RPBE": 1.39}], "agreement": {"margin": 0.03, "all methods but CCSD(T) on a cluster and RPBE and ωB97M-V on a cluster": {"on_each_member's_sign": {"agree": 8, "disagree": 0}, "on_each_pair's_order": {"agree": 26, "disagree": 0, "too_close_to_tell": 2}}, "all methods": {"on_each_member's_sign": {"agree": 5, "disagree": 3}, "on_each_pair's_order": {"agree": 23, "disagree": 3, "too_close_to_tell": 2}}, "HSE06-D3(BJ) against r²SCAN+rVV10": {"on_each_member's_sign": {"agree": 8, "disagree": 0}, "on_each_pair's_order": {"agree": 27, "disagree": 0, "too_close_to_tell": 1}, "mean_difference": -0.138, "mean_absolute_difference_as_percent_of_the_mean_size": 23.5, "mean_absolute_difference_in_changes_between_members_as_percent_of_their_mean_size": 8.4}, "rev-vdW-DF2 against r²SCAN+rVV10": {"on_each_member's_sign": {"agree": 8, "disagree": 0}, "on_each_pair's_order": {"agree": 26, "disagree": 0, "too_close_to_tell": 2}, "mean_difference": -0.0838, "mean_absolute_difference_as_percent_of_the_mean_size": 14.3, "mean_absolute_difference_in_changes_between_members_as_percent_of_their_mean_size": 5.7}, "RPBE against r²SCAN+rVV10": {"on_each_member's_sign": {"agree": 5, "disagree": 3}, "on_each_pair's_order": {"agree": 23, "disagree": 3, "too_close_to_tell": 2}, "mean_difference": 0.327, "mean_absolute_difference_as_percent_of_the_mean_size": 55.9, "mean_absolute_difference_in_changes_between_members_as_percent_of_their_mean_size": 20.8}, "ωB97M-V on a cluster against r²SCAN+rVV10": {"on_each_member's_sign": {"agree": 4, "disagree": 0}, "on_each_pair's_order": {"agree": 6, "disagree": 0}, "mean_difference": -0.015, "mean_absolute_difference_as_percent_of_the_mean_size": 4.5, "mean_absolute_difference_in_changes_between_members_as_percent_of_their_mean_size": 7.3}, "CCSD(T) on a cluster against r²SCAN+rVV10": {"on_each_member's_sign": {"agree": 3, "disagree": 0}, "on_each_pair's_order": {"agree": 3, "disagree": 0}, "mean_difference": -0.0567, "mean_absolute_difference_as_percent_of_the_mean_size": 10.1, "mean_absolute_difference_in_changes_between_members_as_percent_of_their_mean_size": 9.1}}}]}